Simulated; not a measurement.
{"formula": "Sr3ZnGa3", "space_group": "C2/m", "property": "relaxed structure and formation energy", "method": {"name": "r²SCAN", "program": "dft", "known_error": "On alloys and other crystals with few anions or none in our tests, it missed measured formation enthalpies by 0.05 eV per atom and volumes by 1.5% on average. Its competing phases and elements may have used any of our builds. Put on one zero, their energies agreed within 0.13 meV per atom in nine of ten, but about one magnetic run in fifty ended in another state."}, "notes": ["A learned potential took the relaxation's first steps, and DFT finished it. No distortion of lower symmetry was looked for, except any that an order of spins or orbitals brings, so the crystal may be unstable against one.", "The hull is built from a list of measured and predicted phases of these elements, in the same method. Most of those were relaxed by a learned potential and then loosely by DFT, which in a few left the potential's cell as it was.", "The states at the Fermi level are averaged over about 0.1 eV.", "A label such as Sr1 counts that element's sites, in the structure's order.", "The formation energy is relative to fcc Sr (ferromagnetic in r²SCAN, unlike the real metal; the moments lower that metal by about 8 meV per Sr atom), hcp Zn and α-Ga.", "Our list of phases has no other structure of this formula, so none was compared."], "values": {"formation_energy_eV_per_atom": -0.437, "energy_above_hull_meV_per_atom": 33, "cohesive_energy_eV_per_atom": 2.63, "band_gap_eV": 0.0, "states_at_fermi_level_per_eV_per_atom": 0.64, "unenhanced_sommerfeld_coefficient_mJ_per_K2_per_mol_of_atoms": 1.51, "density_g_per_cm3": 4.6, "volume_Å3_per_atom": 27.72, "magnetic_order": "none", "dimensions_of_bonding": 3, "is_polar": false, "nearest_neighbours_Å": {"Ga–Ga": 2.59, "Zn–Ga": 2.68, "Sr–Ga": 3.26}, "neighbours": {"Sr1": "6 Ga at 3.28 to 3.39 Å, 2 Zn at 3.48 Å and 6 Sr at 3.92 to 4.07 Å", "Sr2": "7 Ga at 3.28 to 3.43 Å and 6 Sr at 3.92 to 4.07 Å", "Sr3": "7 Ga at 3.26 to 3.56 Å, 4 Zn (2 at 3.26, 1 at 3.30 and 1 at 3.39 Å) and 4 Sr (1 at 3.95, 2 at 4.06 and 1 at 4.13 Å)", "Zn": "4 Ga (1 at 2.68, 2 at 2.72 and 1 at 3.18 Å) and 6 Sr at 3.26 to 3.48 Å", "Ga1": "1 Ga at 2.65 Å, 3 Zn (2 at 2.72 and 1 at 3.18 Å) and 6 Sr at 3.26 to 3.56 Å", "Ga2": "1 Ga at 2.59 Å, 1 Zn at 2.68 Å (Ga–Ga–Zn 121°) and 7 Sr at 3.28 to 3.43 Å", "Ga3": "2 Ga at 2.59 and 2.61 Å (120° apart) and 7 Sr at 3.28 to 3.43 Å"}, "lowest_mixture_of_other_formulas": [{"formula": "Sr8Ga7", "space_group": "P2_13", "share_of_atoms": 0.476, "formation_energy_eV_per_atom": -0.481, "structure_is_from": "the Materials Project"}, {"formula": "SrZnGa", "space_group": "Imm2", "share_of_atoms": 0.429, "formation_energy_eV_per_atom": -0.426, "structure_is_from": "OQMD"}, {"formula": "SrGa2", "space_group": "P6/mmm", "share_of_atoms": 0.095, "formation_energy_eV_per_atom": -0.602, "structure_is_from": "the Materials Project"}], "energy_above_that_mixture_meV_per_atom": 33}, "structure": {"cell": {"a": 11.262, "b": 4.737, "c": 15.508, "beta": 110.27}, "sites": [["Sr", "4i", 0.0281, 0, 0.2679], ["Sr", "4i", 0.1822, 0, 0.5772], ["Sr", "4i", 0.3339, 0, 0.8881], ["Zn", "4i", 0.3628, 0, 0.107], ["Ga", "4i", 0.0846, 0, 0.9583], ["Ga", "4i", 0.3272, 0, 0.269], ["Ga", "4i", 0.482, 0, 0.5786]], "relaxed_in": "r²SCAN", "before_relaxation": {"source": "a calculated one from the Alexandria database", "space_group": "C2/m", "cell": {"a": 11.355, "b": 4.762, "c": 15.657, "beta": 110.86}, "sites": [["Sr", "4i", 0.0255, 0, 0.2683], ["Sr", "4i", 0.1833, 0, 0.5772], ["Sr", "4i", 0.3384, 0, 0.8863], ["Zn", "4i", 0.356, 0, 0.104], ["Ga", "4i", 0.0891, 0, 0.9598], ["Ga", "4i", 0.3219, 0, 0.2676], ["Ga", "4i", 0.481, 0, 0.5785]]}}, "notes_on_the_results": {"notes": ["No lower state came from starting with parallel or opposed spins."]}, "run_times": {"relaxation_and_ground_state": ["The learned potential PET-MAD, first guess at the structure, which DFT may not use (14 atoms): 15 s on 4 vCPUs (AMD EPYC).", "r²SCAN single point (14 atoms, 30 k-points, spin-polarised): 33 s on 4 vCPUs (AMD EPYC).", "r²SCAN single point, 10 runs (14 atoms): from 7 s (120 k-points, light settings) to 41 s (120 k-points, spin-polarised, light settings) on 16 vCPUs, summing to 4.0 min.", "r²SCAN relaxation (14 atoms, 120 k-points, 6 steps): 23 s on 16 vCPUs (AMD EPYC).", "r²SCAN single point with band energies (14 atoms, 144 k-points, bands at 215 k-points): 30 s on 16 vCPUs (AMD EPYC).", "Together these used 81 vCPU-minutes."]}}